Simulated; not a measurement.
{"formula": "Pt2Ge3", "space_group": "Pnma", "property": "surface energy and work function", "of": {"face": "(1 0 0)", "terminations": ["half a plane of Pt, with Ge at 1.00 Å, Ge at 1.60 Å and Pt at 2.61 Å beneath it as cut", "half a plane of Pt, with Ge at 0.96 Å, Ge at 1.64 Å and Pt at 2.69 Å beneath it as cut"]}, "method": {"name": "r²SCAN on a slab", "program": "our DFT code", "known_error": "In our r²SCAN tests, work functions were 0.2 eV too low on average and up to 0.7 (37 faces of 16 crystals), and five elements' mean surface energies within 21% of measurement; compounds' are untested."}, "notes": ["The surface stress is rough: in our test on one face of a metal, it went from 0.8 to 1.9 N/m with the mesh and the thickness.", "The cut leaves half of one plane on each side, and a face that ends in a whole plane can have very different values.", "The cut breaks 14.0 Pt–Ge (2.49 to 2.56 Å), 4.7 Ge–Ge (2.52 Å) and 2.3 Pt–Pt (2.97 Å) bonds per nm², for the two new faces together.", "The slab's two sides differ, so its energy and stress are their means, and any pair of numbers is in the order of the terminations.", "The slab is bare and stoichiometric. A learned potential (PET-OMat) chose its cut and starting positions, from which r²SCAN relaxed it, with its middle held. A reconstruction may have been missed, and no other thickness was tried.", "The values leave out spin–orbit coupling."], "caution": "Some of these results are doubtful; see the notes after them.", "values": {"mean_surface_energy_J_per_m2": 1.35, "work_function_eV": [4.59, 4.74], "mean_tensile_surface_stress_averaged_over_directions_N_per_m": 0.7, "outer_atoms_move_out_from_slab_middle_A": [{"Pt": -0.38}, {"Pt": -0.33}]}, "structure": {"cell": {"a": 16.414, "b": 3.452, "c": 6.212}, "sites": [["Pt", "4c", 0.0067, 0.25, 0.1964], ["Pt", "4c", 0.3295, 0.25, 0.2077], ["Ge", "4c", 0.0707, 0.25, 0.5621], ["Ge", "4c", 0.2682, 0.25, 0.8401], ["Ge", "4c", 0.3883, 0.25, 0.5885]], "relaxed_in": "r²SCAN", "starting_structure": "a calculated one from the Materials Project", "slab": {"atoms": 40, "thickness_A": 16.4, "surface_cell": {"a": 6.9, "b": 7.11, "gamma": 60.9}}}, "ground_state": {"method": "r²SCAN", "program": "our DFT code", "energy_above_hull_meV_per_atom": 0, "magnetic_order": "none"}, "notes_on_the_results": {"notes": ["Relaxing forms new Pt–Ge bonds of 2.47 Å in place of severed ones.", "It moves Ge atoms by up to 1.2 Å, so the values are of a face that has rearranged, and may no longer end as it was cut.", "Another cut of this face gives 1.38 J/m², as the mean of its two sides.", "The remaining notes are on the crystal's structure and ground state.", "An estimate puts this formula's other structure higher. It rests on a stored DFT result in ABINIT's r²SCAN, shifted by a fit to the scale of our DFT code's r²SCAN. Only the shift depends on a structure that a learned potential relaxed."]}, "run_times": {"this_property": ["The learned potential PET-OMat, first guess at the structure, which DFT may not use (20 atoms): 11 s on 4 vCPUs (AMD EPYC).", "The learned potential PET-OMat, screening and relaxations of candidate slabs, 4 runs: from 98 s (at most 112 atoms, 1 face) to 4.2 min (at most 112 atoms, 13 faces) on 16 vCPUs (AMD EPYC), summing to 12 min.", "Our DFT code, r²SCAN relaxation in a fixed cell, 4 runs (cell with vacuum): from 44 s (20 atoms, 66 k-points, 5 steps) to 5.0 min (80 atoms, 18 k-points, 6 steps) on 16 vCPUs (AMD EPYC), summing to 10 min.", "Our DFT code, r²SCAN single point, 8 runs: from 45 s (20 atoms, 576 k-points) to 4.9 min (80 atoms, 32 k-points, cell with vacuum) on 16 vCPUs (AMD EPYC), summing to 16 min.", "Together these used 10 vCPU-hours.", "These runs were for 4 cuts of its faces together."]}}